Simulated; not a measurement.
{"formula": "C3H4CdIN3S", "space_group": "P2_1/c", "property": "band gap under pressure", "method": {"name": "r²SCAN+rVV10, from cells of slightly less and more volume with the shape and atoms relaxed, at 0 K", "program": "dft", "known_error": "In our tests of r²SCAN on nine mostly stiff crystals without moments, the gap's dE/d ln V was on average 1.0 eV from the measured one and its dE/dP 7 meV per GPa, though a soft crystal's error per GPa can be many times that."}, "notes": ["Its molecules, chains or layers are only weakly bound to one another, so the modulus, and any slope per GPa, is rough.", "The slopes leave out spin–orbit coupling, which can change them.", "The remaining notes are on the crystal's structure and ground state.", "The gap in r²SCAN+rVV10 is typically 20 to 30% too narrow, by our tests."], "caution": "Some of these results are doubtful; see the notes after them.", "structure": {"cell": {"a": 6.955, "b": 9.993, "c": 12.83, "beta": 117.94}, "sites": [["Cd", "4e", 0.1635, 0.0649, 0.4029], ["C", "4e", 0.2451, 0.7489, 0.6524], ["C", "4e", 0.3758, 0.7044, 0.0323], ["C", "4e", 0.4601, 0.0954, 0.8365], ["N", "4e", 0.1391, 0.6462, 0.0912], ["N", "4e", 0.2202, 0.6166, 0.015], ["N", "4e", 0.3938, 0.7095, 0.6193], ["H", "4e", 0.2207, 0.701, 0.7205], ["H", "4e", 0.3007, 0.1246, 0.8251], ["H", "4e", 0.4497, 0.0652, 0.7526], ["H", "4e", 0.4764, 0.5125, 0.601], ["S", "4e", 0.4759, 0.2883, 0.0432], ["I", "4e", 0.0699, 0.0936, 0.1738]], "relaxed_in": "r²SCAN+rVV10", "starting_structure": "a measured one from the Crystallography Open Database"}, "values": {"gap_slope_with_pressure_meV_per_GPa": 19.4, "gap_slope_with_log_volume_eV": -0.23, "least_direct_gap_slope_with_log_volume_eV": -0.23, "hydrostatic_bulk_modulus_GPa": 11.7}, "ground_state": {"method": "r²SCAN+rVV10", "program": "dft", "energy_above_hull_meV_per_atom": 226, "band_gap_eV": 3.91, "band_gap_with_spin_orbit_eV": 3.86, "magnetic_order": "none"}, "notes_on_the_results": {"notes": ["With 2% less and more volume (steps of 0.02 in ln V), and the shape and atoms relaxed, the pressure changes by +0.25 and −0.21 GPa, which is a bulk modulus of 11.7 GPa. Each 1% of volume changes a by 0.14%, b by 0.54% and c by 0.34%, and the angles too.", "The r²SCAN+rVV10 gap changes by +5 meV when squeezed and by −4 meV when stretched, so dE/d ln V is −0.23 eV and dE/dP is 19.4 meV per GPa.", "The gap stays direct, so the least direct gap has nearly the same slope.", "A slope of under 1 eV in the volume is within the method's error, so even its sign is unsure."]}, "run_times": {"this_property": ["r²SCAN+rVV10 relaxation in a fixed cell, 9 runs (52 atoms, 54 k-points): from 23 s (1 step) to 2.2 min (8 steps) on 16 vCPUs, summing to 9.5 min.", "r²SCAN+rVV10 single point with band energies, 3 runs (52 atoms, 12 k-points, bands at 21 k-points): 17 to 27 s each on 16 vCPUs, summing to 70 s.", "Together these used 2.8 vCPU-hours."]}}